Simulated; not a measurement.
{"formula": "LiSbPo2", "space_group": "C2/c", "property": "electric field gradients and quadrupole couplings", "method": {"name": "r²SCAN+rVV10", "program": "dft", "known_error": "In our tests on 74 crystals, 83 quadrupole couplings of various elements lay typically 10% from the measured ones, and within 25% four times in five, though small ones can be far off."}, "notes": ["The gradients are for atoms at rest. Vzz is the tensor's principal value of largest size. A coupling is the size of eQVzz/h, for the isotope's tabulated quadrupole moment Q (Stone, IAEA, INDC(NDS)-0833, 2021).", "Spin–orbit coupling is left out, which can move the gradients at and beside Sb and Po. In our tests it moved some heavy elements' by next to nothing, and Bi's in Bi₂Se₃ by over half.", "We haven't compared a gradient at Po with measurement, so the known error doesn't cover it.", "The remaining notes are on the crystal's structure and ground state.", "Nearly all the compounds of Po from which the hull is built are copies of like elements' compounds, so a missing competing phase is likelier than usual."], "caution": "Some of these results are doubtful; see the notes after them.", "values": {"sites": {"Li": {"Vzz_1e21_V_per_m2": 0.05, "asymmetry": 0.02, "isotope": "7Li", "quadrupole_coupling_size_MHz": 0.047, "highest_NQR_line_MHz": 0.024}, "Sb": {"Vzz_1e21_V_per_m2": 9.89, "asymmetry": 0.41, "Vzz_axis": "towards a neighbouring Po", "isotope": "121Sb", "quadrupole_coupling_size_MHz": 130, "highest_NQR_line_MHz": 37.8}, "Po": {"Vzz_1e21_V_per_m2": 94.5, "asymmetry": 0.85}}}, "structure": {"cell": {"a": 8.724, "b": 8.914, "c": 7.653, "beta": 124.14}, "sites": [["Li", "4e", 0, 0.1166, 0.25], ["Sb", "4e", 0, 0.6498, 0.25], ["Po", "8f", 0.2566, 0.1315, 0.7505]], "relaxed_in": "r²SCAN+rVV10", "starting_structure": "a guess, made by putting other elements into another crystal's structure, with its cell estimated from like compounds, by learned potentials and a fit to DFT's volumes"}, "ground_state": {"method": "r²SCAN+rVV10", "program": "dft", "energy_above_hull_meV_per_atom": 45, "magnetic_order": "none"}, "notes_on_the_results": {"notes": ["By Löwdin's projections, Sb's p orbital along the axis of Vzz holds 0.93 electrons, and the two across it 0.99 each on average. These counts move charge from anions to cations, so they compare only between sites with like neighbours, and to about 0.03 electron. In our tests an imbalance of under 0.2 electron followed the gradient poorly.", "At Li and Po, a coarser mesh of k-points may change the gradient by up to a quarter, or by 0.04 × 10²¹ V/m² where it is small.", "Where the asymmetry is near 1, Vzz's sign and axis say little.", "The remaining notes are on the crystal's structure and ground state.", "Spin–orbit coupling takes the ground state's density of states at the Fermi level from 0.12 to 0.17 per eV per atom."]}, "run_times": {"this_property": ["r²SCAN+rVV10 single point with electric field gradients, 2 runs (8 atoms): 25 s (800 k-points) and 45 s (1,600 k-points) on 16 vCPUs (Intel Xeon).", "r²SCAN+rVV10 single point (8 atoms, 384 k-points): 11 s on 16 vCPUs (AMD EPYC).", "Together these used 22 vCPU-minutes."]}}